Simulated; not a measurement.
{"formula": "CsCrTiF6", "space_group": "C2", "property": "electric field gradients and quadrupole couplings", "method": {"name": "r²SCAN+U (U = 1 eV on Cr and 1.4 eV on Ti)", "program": "dft", "known_error": "In our tests on 74 crystals, none a known magnet or with a U, 83 quadrupole couplings lay typically 10% from the measured ones, but small ones can be far off, and in four salts with nearly degenerate d orbitals Fe's Mössbauer splittings were mostly 1.6 to 3 times too large."}, "notes": ["The gradients are for atoms at rest. Vzz is the tensor's principal value of largest size. A coupling is the size of eQVzz/h, for the isotope's tabulated quadrupole moment Q (Stone, IAEA, INDC(NDS)-0833, 2021). A site's number counts its element's sites in the structure's order.", "The gradients are those of the magnetic state, whose order, uneven filling of the orbitals or slight distortion can give a site a gradient or an asymmetry that the structure's symmetry forbids. Where it makes a site's atoms differ, the largest is given. An NQR line leaves out the hyperfine field of that order, which would split it.", "The remaining notes are on the crystal's structure and ground state.", "In our tests on five chlorides and bromides, the gap in r²SCAN with a U was up to 1.5 eV too narrow. We have tested no fluoride, whose gap may be several eV too narrow.", "r²SCAN+U can choose the wrong magnetic order, or give one to a crystal that really has none.", "With a U, an order of the d orbitals can distort a crystal far more than it really does."], "caution": "The crystal's structure or ground state is in some doubt; see the notes after the results.", "values": {"sites": {"Cs1": {"Vzz_1e21_V_per_m2": -6.37, "asymmetry": 0.24, "isotope": "133Cs", "quadrupole_coupling_size_MHz": 0.528, "highest_NQR_line_MHz": 0.113}, "Cs2": {"Vzz_1e21_V_per_m2": -6.25, "asymmetry": 0.21, "isotope": "133Cs", "quadrupole_coupling_size_MHz": 0.518, "highest_NQR_line_MHz": 0.111}, "Cr": {"Vzz_1e21_V_per_m2": -5.43, "asymmetry": 0.03, "isotope": "53Cr", "quadrupole_coupling_size_MHz": 19.7, "highest_NQR_line_MHz": 9.85}, "Ti": {"Vzz_1e21_V_per_m2": 3.46, "asymmetry": 0.22, "Vzz_axis": "at 15° to its shortest bond (to F)", "isotope": "49Ti", "quadrupole_coupling_size_MHz": 20.7, "highest_NQR_line_MHz": 4.41}, "F1": {"Vzz_1e21_V_per_m2": 6.5, "asymmetry": 0.08}, "F2": {"Vzz_1e21_V_per_m2": 7.22, "asymmetry": 0.6}, "F3": {"Vzz_1e21_V_per_m2": 7.22, "asymmetry": 0.59}, "F4": {"Vzz_1e21_V_per_m2": 6.52, "asymmetry": 0.08}, "F5": {"Vzz_1e21_V_per_m2": 6.76, "asymmetry": 0.3}, "F6": {"Vzz_1e21_V_per_m2": 6.71, "asymmetry": 0.31}, "F7": {"Vzz_1e21_V_per_m2": 2.9, "asymmetry": 0.69}, "F8": {"Vzz_1e21_V_per_m2": 2.92, "asymmetry": 0.68}}}, "structure": {"cell": {"a": 10.426, "b": 10.792, "c": 7.265, "beta": 132.41}, "sites": [["Cs", "2a", 0, 0, 0], ["Cs", "2b", 0, 0.2549, 0.5], ["Cr", "4c", 0.0001, 0.6261, 0.7502], ["Ti", "4c", 0.25, 0.3759, 0.2497], ["F", "2a", 0, 0.3179, 0], ["F", "2a", 0, 0.7015, 0], ["F", "2b", 0, 0.551, 0.5], ["F", "2b", 0, 0.9339, 0.5], ["F", "4c", 0.2009, 0.5194, 0.373], ["F", "4c", 0.2019, 0.7322, 0.8742], ["F", "4c", 0.2155, 0.4754, 0.0041], ["F", "4c", 0.2155, 0.7762, 0.5048]], "relaxed_in": "r²SCAN+U (U = 1 eV on Cr and 1.4 eV on Ti)", "starting_structure": "a calculated one from the Alexandria database"}, "ground_state": {"method": "r²SCAN+U", "program": "dft", "energy_above_hull_meV_per_atom": 8, "magnetic_order": "ferromagnetic"}, "notes_on_the_results": {"notes": ["The remaining notes are on the crystal's structure and ground state.", "The crystal's structure is within 0.1 Å of space group C2/c.", "The crystal's relaxation began in space group Imma with 18 atoms in the primitive cell, and didn't keep that symmetry.", "The lowest calculated mixture of competing phases rests on the fitted energy of Cr, with which that metal's compounds are usually off by 0.1 eV for each of its atoms, and seldom by over 0.3. Alloys and other metal-rich compounds of Cr are left out in r²SCAN+U, and one of them might lower the mixture.", "The electrons with a U may settle in several states, and this is the lowest that a search found in this cell."]}, "run_times": {"this_property": ["r²SCAN+U single point with electric field gradients (36 atoms, 128 k-points, spin-polarised): 8.9 min on 16 vCPUs (Intel Xeon)."]}}